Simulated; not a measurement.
{"formula": "Ta2CoAu", "space_group": "P4mm", "property": "electric field gradients and quadrupole couplings", "method": {"name": "r²SCAN", "program": "dft", "known_error": "These runs use the DFT code's usual PAW data, as the ground state did."}, "notes": ["The gradients are for atoms at rest. Vzz is the tensor's principal value of largest size. A coupling is the size of eQVzz/h, for the isotope's tabulated quadrupole moment Q (Stone, IAEA, INDC(NDS)-0833, 2021). A site's number counts its element's sites in the structure's order.", "Spin–orbit coupling is left out, which can move the gradients at and beside Ta and Au. In our tests it moved some heavy elements' by next to nothing, and Bi's in Bi₂Se₃ by over half.", "The gradients are those of the magnetic state, whose order, uneven filling of the orbitals or slight distortion can give a site a gradient or an asymmetry that the structure's symmetry forbids. Where it makes a site's atoms differ, the largest is given. An NQR line leaves out the hyperfine field of that order, which would split it.", "The remaining notes are on the crystal's structure and ground state.", "r²SCAN puts the magnetic metals Cr, Fe and Co too low in energy beside many of their compounds, so one that has been made can seem unstable, most of all where that element is among its competing phases.", "r²SCAN can give a metal moments that are too large, or that the real one lacks, and can choose the wrong order."], "caution": "Some of these results are doubtful; see the notes after them.", "values": {"sites": {"Ta1": {"Vzz_1e21_V_per_m2": 6.53, "asymmetry": 0.0, "isotope": "181Ta", "quadrupole_coupling_size_MHz": 501, "highest_NQR_line_MHz": 107}, "Ta2": {"Vzz_1e21_V_per_m2": 12.6, "asymmetry": 0.0, "isotope": "181Ta", "quadrupole_coupling_size_MHz": 963, "highest_NQR_line_MHz": 206}, "Co": {"Vzz_1e21_V_per_m2": -10.4, "asymmetry": 0.0, "isotope": "59Co", "quadrupole_coupling_size_MHz": 105, "highest_NQR_line_MHz": 22.6}, "Au": {"Vzz_1e21_V_per_m2": -5.42, "asymmetry": 0.0, "Vzz_axis": "along c (towards a neighbouring Ta)", "isotope": "197Au", "quadrupole_coupling_size_MHz": 71.7, "highest_NQR_line_MHz": 35.8}}}, "structure": {"cell": {"a": 3.22, "c": 6.137}, "sites": [["Ta", "1a", 0, 0, 0], ["Ta", "1b", 0.5, 0.5, 0.2916], ["Co", "1a", 0, 0, 0.492], ["Au", "1b", 0.5, 0.5, 0.7444]], "relaxed_in": "r²SCAN", "starting_structure": "a calculated one from the Alexandria database"}, "ground_state": {"method": "r²SCAN", "program": "dft", "energy_above_hull_meV_per_atom": 106, "magnetic_order": "antiferromagnetic"}, "notes_on_the_results": {"notes": ["By Löwdin's projections in the DFT code, Au's d orbitals hold 9.47 electrons, and dxy + dx²−y² − (dxz + dyz)/2 − dz² is +0.07, with z along the axis of Vzz. These counts move charge from anions to cations, so they compare only between sites with like neighbours, and to about 0.03 electron. A positive imbalance makes Vzz more positive, but uneven p orbitals, which aren't counted, often outweigh it.", "The gradient at Au is less sure than the known error says. Those of linear gold(I) were 11 to 38% too small, and those of square-planar gold(III) up to 1.9 mm/s off, most of all where the measured one is near zero.", "At Ta1, Ta2 and Co, a coarser mesh of k-points may change the gradient by up to a quarter, or by 0.04 × 10²¹ V/m² where it is small."]}, "run_times": {"this_property": ["r²SCAN single point with electric field gradients (8 atoms, 3,240 k-points, spin-polarised): 58 s on 16 vCPUs (Intel Xeon).", "r²SCAN single point with electric field gradients on a coarser k-mesh as a check (8 atoms, 1,452 k-points, spin-polarised): 90 s on 4 vCPUs (Intel Xeon).", "r²SCAN single point (8 atoms, 1,734 k-points, spin-polarised): 46 s on 16 vCPUs (AMD EPYC).", "Together these used 34 vCPU-minutes."]}}